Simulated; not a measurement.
{"formula": "SF6", "space_group": "C2/m", "property": "point defect", "of": {"defect": "interstitial F"}, "method": {"name": "r²SCAN+rVV10 supercell at one k-point, searched from several starting structures in PBEsol, corrected for its size, and set against HSE06's band edges", "program": "VASP 6.6.1, with our DFT code for the band edges and the permittivity, and pydefect 0.10.1 for the correction", "known_error": "This sort of defect wasn't checked systematically, but donors' levels deeper than 0.1 eV were 0.4 eV from measured ones on average, and anion vacancies' 0.6 eV; formation energies were 0.5 eV off for Schottky and Frenkel pairs, nearly all in halides, and a like calculation of neutral oxygen vacancies was 0.8 eV off."}, "notes": ["Each charge's spin was chosen in PBEsol, at a k-point that splits degenerate levels, so a higher one may be the true one. Only a few of its possible places were calculated, so a lower one may have been missed. Only the nearest neighbours are listed, so longer bonds may be left out.", "The remaining notes are on the crystal's structure and ground state.", "In a crystal of molecules, the gap in r²SCAN+rVV10 was typically 35 to 45% narrower than by G₀W₀ in our tests."], "caution": "Some of these results are doubtful; see the notes after them.", "values": {"stable_charges": null, "transition_levels": null, "formation_energy_with_fermi_level_at_valence_band_top_eV": null, "formation_energy_with_fermi_level_in_mid_gap_eV": null}, "structure": {"cell": {"a": 13.445, "b": 7.991, "c": 4.643, "beta": 95.78}, "sites": [["S", "2a", 0, 0, 0], ["S", "4i", 0.3319, 0, 0.42], ["F", "4i", 0.0705, 0, 0.2917], ["F", "4i", 0.2533, 0, 0.6493], ["F", "4i", 0.4104, 0, 0.1906], ["F", "8j", 0.0666, 0.1393, 0.876], ["F", "8j", 0.1063, 0.3607, 0.4019], ["F", "8j", 0.23, 0.3607, 0.7584]], "relaxed_in": "r²SCAN+rVV10", "starting_structure": "a measured one from the Crystallography Open Database"}, "ground_state": {"method": "r²SCAN+rVV10", "program": "our DFT code", "energy_above_hull_meV_per_atom": 0, "magnetic_order": "none"}, "notes_on_the_results": {"notes": ["Charges from +1 to −1 were calculated, in a supercell of 126 atoms whose images lie 11.6 Å apart. There, at one k-point, VASP relaxed eleven defect structures with PBEsol, and then, with r²SCAN+rVV10, the best at each charge that the defect held. A relaxation stops, often at its first step in the second functional, once it is predicted to gain under 4 meV more in the first or 8 meV in the second, and that gain is counted. One that runs out of steps may have up to 50 meV left. The size correction (after Kumagai and Oba) uses a static permittivity of 2.5.", "The band edges are HSE06's, by our DFT code, 9.2 eV apart. Aligned by the mean electrostatic potential, HSE06's valence-band top lies 1.23 eV below r²SCAN+rVV10's, and its conduction-band bottom 0.72 eV above r²SCAN+rVV10's, whose gap is 7.25 eV with the supercell's settings. Unless it is said below, a deep level stays put while those edges move, so its depth changes by that edge's shift.", "The defect's levels aren't settled, since at a charge of −1 a run didn't finish or didn't settle.", "The study goes on without counting those runs of the defect, so none of the numbers below is settled. As the Fermi level rises through the gap, the defect's charge goes from +1 to 0, then −1. (+1/0) lies 0.92 eV above the valence-band top and 8.27 eV below the conduction-band bottom. (0/−1) lies 6.95 eV above the valence-band top and 2.24 eV below the conduction-band bottom.", "At a charge of −1, it has 6 F at 2.25 to 2.48 Å. At a charge of 0, with one unpaired electron and 87% of the atoms' spin on one F, it has 4 F at 2.05 to 2.47 Å. At a charge of +1, it has 2 F at 1.65 to 1.73 Å.", "Formation energy, not settled: 2.31 eV with the Fermi level in mid-gap (1.39 eV at the valence-band top and 0.07 eV at the conduction-band bottom), under the conditions of growth that favour the defect most, with a chemical potential, counted from the element at 0 K, of −1.09 eV for F, in equilibrium with F₂ gas at 1000 K and 1 bar. Under the conditions that favour it least, it costs 1.20 eV more.", "At a charge of −1 the defect can capture a hole from the valence-band top, which frees 6.95 eV. Its luminescence isn't settled, since its levels aren't, so these numbers are only for information. The atoms then move, by 5.4 amu^½ Å in mass-weighted distance, and give 0.62 eV to phonons, so the emission peaks at 6.33 eV. Of that relaxation, 0.23 eV is the correction for the cell's size, mostly for the ions' polarisation beyond it. The motion and its forces are only those within the cell. By the forces that set off that motion, the phonons' mean energy is 79 meV, and so the Huang–Rhys factor is 7.9. That makes the band 0.52 eV wide at half its height in the cold, and 0.55 eV at 300 K. The two states' parabolas cross 16.1 eV up, which is the classical barrier to capture without light. Any error in HSE06's gap passes into these energies.", "At a charge of −1 at least one starting structure didn't settle, or rearranged the whole cell, and is left out. (+1/0) lies inside r²SCAN+rVV10's own valence band, and is in the gap only if it really stays put while that edge moves to HSE06's.", "The remaining notes are on the crystal's structure and ground state.", "Its volume ends 7% smaller than in the measured structure from which it began. The calculation leaves out thermal and zero-point expansion."]}, "run_times": {"this_property": ["Our DFT code, r²SCAN single point (21 atoms, 36 k-points): 7 s on 4 vCPUs (Intel Xeon).", "Our DFT code, r²SCAN single point (21 atoms, 144 k-points): 12 s on 16 vCPUs (Intel Xeon).", "Our DFT code, r²SCAN single point with band energies, 2 runs (21 atoms): 8 s (105 k-points, bands at 4 k-points) and 10 s (36 k-points, bands at 92 k-points) on 16 vCPUs (Intel Xeon).", "Our DFT code, r²SCAN single point with band energies (21 atoms, 36 k-points, bands at 30 k-points): 13 s on 4 vCPUs (Intel Xeon).", "Our DFT code, HSE06 single point with band energies (21 atoms, 36 k-points, bands at 1 k-point): 2.3 min on 16 vCPUs (Intel Xeon).", "Our DFT code, r²SCAN DFPT Γ-point phonons, permittivity and Born charges with their ground state (21 atoms, 36 k-points): 4.9 min on 16 vCPUs (Intel Xeon).", "pydefect, finite-size charge corrections, 10 runs: 2 to 3 s each on 4 vCPUs (AMD EPYC), summing to 24 s.", "Its runs, timed or not, include those on the perfect crystal, and any on an element, but not those behind its hull of competing phases."]}}